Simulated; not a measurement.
{"formula": "Rb4PbU3O12", "space_group": "Im-3m", "property": "orbital make-up of the electronic states", "method": {"name": "r²SCAN, with Löwdin's projections of the states", "program": "our DFT code", "known_error": "In our tests on 61 crystals, our DFT code and VASP agreed within 0.05 eV on a centre and 1 point on a share nine times in ten, but another choice of orbitals often changes a share by 10 to 60% of itself, and typically moves a centre by 0.1 eV, or by 0.3 for an early metal's d and 0.7 for a metal's p."}, "notes": ["Our DFT code projects the states on free atoms' orbitals, made orthogonal by Löwdin's method, and our own script averages over energy, so counts and shares are approximate.", "A shell's centre is the mean energy of the middle 80% of its filled states, over all its element's atoms, and its marks are the means around their 10% and 90% points. Its count includes its share of the bonds, so a formally empty shell has one too.", "What a shell has below the lowest energy that is counted, as in the 2s bands of N, O and F, is left out, so its count can be short.", "Energies are from the valence-band top, and states are counted down to −12 eV, or −17 for Rb 4p and Pb 6s. A shell may have gaps between its marks, so its centre is a mean and needn't be a level. Weight in a distant band can pull a mark far out, and the centre too.", "In reality the 5f states of U are much changed by spin–orbit coupling and by correlation, which are left out, so their figures are only a rough guide.", "The shares of the highest filled and the lowest empty state are means over any states that are degenerate with them. Those within 0.3 eV can differ, since a flatter band nearby can outweigh that state.", "The rest of the states lies in shells that aren't named, such as most elements' outer s, or in no orbital, as between the atoms. Most metals' empty p shells aren't projected on, so their neighbours' counts and shares take in part of that weight.", "The d shell of U is wide enough to take in part of the neighbours' states, so its weight in the filled states can be too high.", "These states are calculated without spin–orbit coupling, which would split Pb 6p and Rb 4p.", "The remaining notes are on the crystal's structure and ground state.", "Where empty 5f levels set the gap, that in r²SCAN can be far narrower than a hybrid functional's, and we haven't tested it against measurement.", "With spin–orbit coupling a gap in r²SCAN is usually too narrow, so it needn't be nearer the real one than the gap without."], "values": {"filled_shells": {"Rb 4p": {"electrons_per_atom": 5.9, "centre_eV": -9.39, "lower_mark_eV": -9.5, "upper_mark_eV": -9.2}, "Pb 6s": {"electrons_per_atom": 1.8, "centre_eV": -5.36, "lower_mark_eV": -8.0, "upper_mark_eV": -0.1}, "Pb 6p": {"electrons_per_atom": 0.9, "centre_eV": -3.48, "lower_mark_eV": -5.5, "upper_mark_eV": -1.5}, "U 6d": {"electrons_per_atom": 1.8, "centre_eV": -3.26, "lower_mark_eV": -5.2, "upper_mark_eV": -2.1}, "U 5f": {"electrons_per_atom": 2.5, "centre_eV": -2.11, "lower_mark_eV": -3.0, "upper_mark_eV": -0.5}, "O 2p": {"electrons_per_atom": 4.6, "centre_eV": -2.26, "lower_mark_eV": -3.8, "upper_mark_eV": -0.7}}, "shares_within_0.3_eV_of_the_valence_band_top_percent": {"O 2p": 43, "U 5f": 30, "Pb 6s": 16, "U 6d": 2, "the rest": 9}, "shares_within_0.3_eV_of_the_conduction_band_bottom_percent": {"U 5f": 99, "the rest": 1}, "shares_of_the_highest_filled_state_percent": {"U 5f": 41, "O 2p": 33, "Pb 6s": 15, "U 6d": 3, "the rest": 7}, "shares_of_the_lowest_empty_state_percent": {"U 5f": 100}}, "structure": {"cell": {"a": 8.787}, "sites": [["Rb", "8c", 0.25, 0.25, 0.25], ["Pb", "2a", 0, 0, 0], ["U", "6b", 0, 0.5, 0.5], ["O", "12d", 0.25, 0, 0.5], ["O", "12e", 0.2806, 0, 0]], "relaxed_in": "r²SCAN", "starting_structure": "a calculated one from the Alexandria database"}, "ground_state": {"method": "r²SCAN", "program": "our DFT code", "energy_above_hull_meV_per_atom": 0, "magnetic_order": "none"}, "notes_on_the_results": {"notes": ["The highest energy at which Rb 4p holds most of the states is −9.22 eV, and the next band begins 1.70 eV above that."]}, "run_times": {"this_property": ["Our DFT code, r²SCAN single point with density of states (20 atoms, 4×4×4 k-mesh, 9×9×9 k-mesh for the density of states): 15 s on 16 vCPUs (AMD EPYC)."]}}